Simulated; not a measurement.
{"formula": "Rb2TlRhBr6", "space_group": "Fm-3m", "property": "effective masses", "method": {"name": "r²SCAN+rVV10 without spin–orbit coupling or phonons, as the bare bands' conductivity masses, averaged over each edge's carriers at 300 K", "program": "The DFT code and BoltzTraP2 26.3.1", "known_error": "We have no test on the edges of a gap that may lie between d levels, whose masses depend strongly on the functional."}, "notes": ["The distance to the next band is the least at one k-point, among the states within 0.1 eV of the edge.", "Spin–orbit coupling on its heavy atoms can change the masses markedly.", "Coordinates of k are in the reciprocal axes of the conventional cell.", "The remaining notes are on the crystal's structure and ground state.", "In our tests on compounds of Rh, Ir, Pd, Pt or Au with oxygen or a halogen, the gap in r²SCAN+rVV10 was typically 30 to 50% narrower than HSE06's, which may itself be too wide.", "With spin–orbit coupling a gap in r²SCAN+rVV10 is usually too narrow, so it needn't be nearer the real one than the gap without."], "structure": {"cell": {"a": 10.977}, "sites": [["Rb", "8c", 0.25, 0.25, 0.25], ["Tl", "4a", 0, 0, 0], ["Rh", "4b", 0.5, 0.5, 0.5], ["Br", "24e", 0.2731, 0, 0]], "relaxed_in": "r²SCAN+rVV10", "starting_structure": "a calculated one from the Alexandria database"}, "values": {"electron_mass_mₑ": 0.42, "electron_density_of_states_mass_mₑ": 4.4, "effective_density_of_conduction_states_at_300_K_per_cm3": 2.3e+20, "conduction_bottom_at": "near k = (0.5, 0.5, 0.06)", "distance_to_the_next_conduction_band_eV": 0.0, "hole_mass_mₑ": 0.71, "hole_density_of_states_mass_mₑ": 1.4, "effective_density_of_valence_states_at_300_K_per_cm3": 4.3e+19, "valence_top_at": "L", "distance_to_the_next_valence_band_eV": 0.0}, "ground_state": {"method": "r²SCAN+rVV10", "program": "dft", "energy_above_hull_meV_per_atom": 41, "magnetic_order": "none"}, "run_times": {"this_property": ["r²SCAN+rVV10 single point with band energies, 2 runs (10 atoms, 3×3×3 k-mesh): 7 s (bands at 1 k-point) and 12 s (bands at 16 k-points) on 4 vCPUs (Intel Xeon).", "r²SCAN+rVV10 single point with band energies, 5 runs (10 atoms, 3×3×3 k-mesh): from 9 s (bands at 88 k-points) to 17 s (bands at 320 k-points) on 16 vCPUs (Intel Xeon), summing to 71 s.", "BoltzTraP2, band interpolation and Boltzmann transport (10 atoms, 6 bands, 557 irreducible k-points): 13 s on 4 vCPUs (AMD EPYC).", "Together these used 21 vCPU-minutes."]}}